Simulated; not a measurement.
{"formula": "La3Bi5O12", "space_group": "I-43m", "property": "Pockels effect", "method": {"name": "r²SCAN perturbation theory for χ⁽²⁾, the Raman tensors, the Born charges and the vibrations at Γ, in a clamped cell at 0 K and at low optical frequency", "program": "The DFT code, with our own scripts for combining those by Veithen, Gonze and Ghosez's formula", "known_error": "In our tests on ten bulk crystals with gaps over 1.5 eV in r²SCAN, a main entry was typically 16% from the measured one and 0.6 to 1.3 times it, but three or four times off against films of AlN and GaN, and other entries were rougher."}, "notes": ["r is in Voigt's notation, with x, y and z along a, b and c. Symmetry gives the entries that aren't listed, and all change sign in the inverted crystal.", "Each largest value is over all polarisations of the light and directions of the field. The field's sense, which isn't given, is the one that makes r positive, and its parts' signs follow that.", "A field E changes the refractive index n by −n³rE/2.", "A direction in square brackets is a lattice vector's.", "The tests that give the known error had no compound of Bi.", "The values leave out spin–orbit coupling.", "The remaining notes are on the crystal's structure and ground state.", "With spin–orbit coupling a gap in r²SCAN is usually too narrow, so it needn't be nearer the real one than the gap without."], "caution": "The crystal's structure or ground state is in some doubt; see the notes after the results.", "values": {"largest_r_pm_per_V": 3.28, "largest_n3r_pm_per_V": 33.4, "largest_n3r_over_the_permittivity_along_the_field_pm_per_V": 1.77, "of_the_largest_r": {"light_polarised": "along [111]", "field": "along [111]", "electrons_part_pm_per_V": 0.84, "ions_part_pm_per_V": 2.44, "clamped_permittivity_along_the_field": 18.9, "vibrations_that_give_most": [{"frequency_cm-1": 368, "part_pm_per_V": 1.3, "kinetic_energy": "95% on O"}, {"frequency_cm-1": 128, "part_pm_per_V": 1.28, "kinetic_energy": "36% on O, 33% on Bi and 31% on La"}, {"frequency_cm-1": 90, "part_pm_per_V": 0.66, "kinetic_energy": "81% on Bi and 11% on La"}]}, "r_pm_per_V": {"r41": -2.84}, "electrons_parts_pm_per_V": {"r41": -0.73}, "ions_parts_pm_per_V": {"r41": -2.11}, "refractive_index": 2.168}, "structure": {"cell": {"a": 11.355}, "sites": [["La", "12d", 0.25, 0.5, 0], ["Bi", "8c", 0.2446, 0.2446, 0.2446], ["Bi", "12e", 0.2786, 0, 0], ["O", "24g", 0.1032, 0.1032, 0.3884], ["O", "24g", 0.1359, 0.1359, 0.6621]], "relaxed_in": "r²SCAN", "starting_structure": "a guess, made by putting other elements into another crystal's structure, and relaxing or resizing it with learned potentials"}, "ground_state": {"method": "r²SCAN", "program": "dft", "energy_above_hull_meV_per_atom": 0, "magnetic_order": "none"}, "notes_on_the_results": {"notes": ["The electrons' response keeps r²SCAN's own gap, which is about 3.3 eV on its k-mesh, though a mesh can miss the band edges. The cell is clamped, as above its acoustic resonances, so the part that a piezoelectric strain adds is left out.", "The product n³r is largest for about the same light and field as r.", "The ratio of n³r to the clamped permittivity along the field is largest for about the same light and field as r.", "The remaining notes are on the crystal's structure and ground state.", "The ground state's band edges weren't searched for again with spin–orbit coupling, so its gap with that may be too wide.", "Without spin–orbit coupling, a wide gap in r²SCAN of an oxide of Bi is typically within about 10% of the measured edge of absorption."]}, "run_times": {"this_property": ["r²SCAN DFPT Raman tensors and χ⁽²⁾ with their ground state (40 atoms, 2×2×2 k-mesh, further k-points of its own for the field's response): 2.5 min on 16 vCPUs (Intel Xeon).", "r²SCAN DFPT Γ-point phonons, permittivity and Born charges with their ground state (40 atoms, 3×3×3 k-mesh, further k-points of its own for the field's response): 2.4 min on 16 vCPUs (AMD EPYC).", "Together these used 79 vCPU-minutes."]}}